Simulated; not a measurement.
{"formula": "V3Co3Ga2", "space_group": "R3m", "property": "altermagnetism and spin splitting", "method": {"name": "r²SCAN", "program": "dft", "known_error": "Its classing of a given order agreed with a second analysis for all 137 antiferromagnets in our tests, so it is as sure as the calculated order and structure."}, "notes": ["The remaining notes are on the crystal's structure and ground state.", "r²SCAN puts the magnetic metals Cr, Fe and Co too low in energy beside many of their compounds, so one that has been made can seem unstable, most of all where that element is among its competing phases.", "r²SCAN can give a metal moments that are too large, or that the real one lacks, and can choose the wrong order.", "r²SCAN's large moments on V made several metals' volumes over 5% too large in our tests."], "values": {"is_altermagnet": false, "largest_spin_moment_within_a_sphere_μB": 1.55}, "structure": {"cell": {"a": 4.107, "c": 20.147}, "sites": [["V", "3a", 0, 0, 0], ["V", "3a", 0, 0, 0.1262], ["V", "3a", 0, 0, 0.5035], ["Co", "3a", 0, 0, 0.3772], ["Co", "3a", 0, 0, 0.6245], ["Co", "3a", 0, 0, 0.8711], ["Ga", "3a", 0, 0, 0.2538], ["Ga", "3a", 0, 0, 0.7453]], "relaxed_in": "r²SCAN", "starting_structure": "a calculated one from the Alexandria database"}, "ground_state": {"method": "r²SCAN", "program": "dft", "energy_above_hull_meV_per_atom": 67, "magnetic_order": "antiferromagnetic"}, "notes_on_the_results": {"notes": ["In the calculated order, spins are parallel out to 2.52 Å, and opposed in all of the V1–V2 pairs at 2.54 Å and in none of the Co3–V1 pairs at 2.60 Å. That leaves out the V atoms with smaller moments. An element's sites are numbered as they come in the structure. The real crystal's pattern can be another.", "It isn't an altermagnet, since a translation takes one spin's atoms to the other's, which makes the two spins' bands the same at every k-point. None of the orders that were searched is one."]}}